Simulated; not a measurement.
{"formula": "Na3OCl", "space_group": "Pm-3m", "property": "lattice thermal conductivity", "of": {"temperature_K": 300}, "method": {"name": "harmonic phonons by finite displacements in r²SCAN", "program": "Our DFT code for the forces and phonopy 4.13 for the interpolation, with our own scripts for the force constants and sums", "known_error": "In our tests of r²SCAN, 11 of 136 crystals with a measured structure had an imaginary mode, and in 7 crystals whose lowest mode was at 20i to 73i cm⁻¹, VASP's lay within 9 cm⁻¹ of it."}, "notes": ["The remaining notes are on the crystal's structure and ground state.", "The gap in r²SCAN is typically 20 to 30% too narrow, by our tests."], "caution": "Some of these results are doubtful; see the notes after them.", "values": {"conductivity_W_per_m_K": null}, "structure": {"cell": {"a": 4.466}, "sites": [["Na", "3c", 0, 0.5, 0.5], ["O", "1b", 0.5, 0.5, 0.5], ["Cl", "1a", 0, 0, 0]], "relaxed_in": "r²SCAN", "starting_structure": "a measured one from the Crystallography Open Database"}, "ground_state": {"method": "r²SCAN", "program": "our DFT code", "energy_above_hull_meV_per_atom": 7, "magnetic_order": "none"}, "notes_on_the_results": {"notes": ["No conductivity was calculated, since the Boltzmann equation needs every phonon to be real.", "There are imaginary modes at 3 of the 10 wavevectors that were calculated. The lowest calculated mode is 51i cm⁻¹ at R. It has 100% of its kinetic energy on Na. Na moves furthest. So the crystal would distort at 0 K, unless zero-point motion prevents it. Heat can make such a structure stable, which harmonic phonons can't show."]}, "run_times": {"this_property": ["Our DFT code, r²SCAN single point, 10 runs: from 5 s (5 atoms, 256 k-points) to 18 s (10 atoms, 128 k-points) on 4 vCPUs (AMD EPYC), summing to 2.2 min.", "Our DFT code, r²SCAN single point, 15 runs (20 atoms, 64 k-points): 8 to 13 s each on 16 vCPUs (AMD EPYC), summing to 2.6 min.", "Our DFT code, r²SCAN DFPT permittivity and Born charges with their ground state (5 atoms, 256 k-points, further k-points of its own for the field's response): 10 s on 4 vCPUs (AMD EPYC).", "phonopy, phonon spectrum and thermal properties from given force constants (5 atoms): 2 s on 4 vCPUs (AMD EPYC).", "phonopy, phonon density of states from given force constants (5 atoms): 2 s on 4 vCPUs (AMD EPYC).", "Together these used 51 vCPU-minutes."]}}